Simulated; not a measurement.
{"formula": "Mg4Rh", "space_group": "I4/m", "property": "orbital make-up of the electronic states", "method": {"name": "r²SCAN, with Löwdin's projections of the states", "program": "our DFT code", "known_error": "In our tests on 61 crystals, our DFT code and VASP agreed within 0.05 eV on a centre and 1 point on a share nine times in ten, but another choice of orbitals often changes a share by 10 to 60% of itself, and typically moves a centre by 0.1 eV, or by 0.3 for an early metal's d and 0.7 for a metal's p."}, "notes": ["Our DFT code projects the states on free atoms' orbitals, made orthogonal by Löwdin's method, and our own script averages over energy, so counts and shares are approximate.", "A shell's centre is the mean energy of the middle 80% of its filled states, over all its element's atoms, and its marks are the means around their 10% and 90% points. Its count includes its share of the bonds, so a formally empty shell has one too.", "Energies are from the Fermi level, and states are counted down to −12 eV. A shell may have gaps between its marks, so its centre is a mean and needn't be a level. Weight in a distant band can pull a mark far out, and the centre too.", "Densities of states are of both spins, and are converged to about 5%, except beside narrow peaks and in dips. Those at the Fermi level are averaged over about 0.1 eV, so beside a steep edge they take in its tail."], "caution": "Some of these results are doubtful; see the notes after them.", "structure": {"cell": {"a": 7.704, "c": 3.191}, "sites": [["Mg", "8h", 0.2319, 0.4215, 0], ["Rh", "2a", 0, 0, 0]], "relaxed_in": "r²SCAN", "starting_structure": "a calculated one from the Alexandria database"}, "values": {"filled_shells": {"Rh 4d": {"electrons_per_atom": 9.0, "centre_eV": -2.23, "lower_mark_eV": -3.4, "upper_mark_eV": -1.3}}, "states_at_the_fermi_level_per_eV_per_atom": 0.32, "mean_states_per_eV_per_atom_in_ranges_from_the_fermi_level": {"−1.5 to 0 eV": 0.49, "−0.3 to 0 eV": 0.3, "0 to 0.3 eV": 0.31, "0 to 1.5 eV": 0.3}, "shares_at_the_fermi_level_percent": {"Rh 4d": 23, "the rest": 77}, "states_at_the_fermi_level_per_eV_per_atom_of_its_element": {"Rh 4d": 0.36}}, "ground_state": {"method": "r²SCAN", "program": "our DFT code", "energy_above_hull_meV_per_atom": 9, "magnetic_order": "none"}, "notes_on_the_results": {"notes": ["Within 1.5 eV of the Fermi level the density of states, per eV and atom and averaged over about 0.1 eV, is highest (0.99) at −1.45 eV. Within 1.5 eV of the Fermi level it is lowest (0.25) at +0.95 eV.", "The rest of the states lies in shells that aren't named, such as most elements' outer s, or in no orbital, as between the atoms. At the Fermi level it is so large that the named shells are a poor description. Most metals' empty p shells aren't projected on, so their neighbours' counts and shares take in part of that weight."]}, "run_times": {"this_property": ["Our DFT code, r²SCAN single point with density of states (5 atoms, 12×12×12 k-mesh, 22×22×22 k-mesh for the density of states): 17 s on 16 vCPUs (AMD EPYC)."]}}